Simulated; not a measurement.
{"formula": "LaY8", "space_group": "Fmm2", "property": "magnetic ordering temperature, exchange couplings and magnons", "method": {"name": "r²SCAN linear response, with a classical Monte Carlo", "program": "The DFT code and UppASD 6.0.2"}, "notes": ["The spins are turned slightly, with all the electrons free to relax, and the energy is mapped on E = −Σ J e·e over pairs of unit vectors, so a positive J favours parallel spins.", "The response is on a k-mesh of 375 points, with 102 empty bands and a smearing of 0.1 eV.", "The Curie–Weiss temperature is much rougher than an ordering temperature, and can have the wrong sign where couplings compete.", "A coupling's neighbours are the number of such pairs that an atom of its first site has, on average.", "An element's sites are numbered as they come in the structure.", "The remaining notes are on the crystal's structure and ground state.", "r²SCAN can give a metal moments that are too large, or that the real one lacks, and can choose the wrong order."], "caution": "Some of these results are doubtful; see the notes after them.", "values": {"curie_temperature_K": 592, "mean_field_temperature_K": 783, "curie_weiss_temperature_K": 783, "model_keeps_the_order": true, "magnon_bandwidth_meV": 1230, "mean_spins_with_what_they_induce_μB": {"Y1": 0.7, "Y3": 0.65}, "chief_couplings": [{"pair": "Y1–Y3", "distance_Å": 3.72, "neighbours": 4, "J_meV": 47.0}, {"pair": "Y1–Y3", "distance_Å": 5.28, "neighbours": 2, "J_meV": -8.4}, {"pair": "Y1–Y3", "distance_Å": 9.46, "neighbours": 16, "J_meV": {"from": 1.6, "to": 3.6}}, {"pair": "Y3–Y3", "distance_Å": 3.76, "neighbours": 2, "J_meV": 31.8}, {"pair": "Y3–Y3", "distance_Å": 5.21, "neighbours": 1, "J_meV": -6.4}, {"pair": "Y3–Y3", "distance_Å": 9.42, "neighbours": 4, "J_meV": 4.4}, {"pair": "Y1–Y1", "distance_Å": 5.3, "neighbours": 2, "J_meV": -7.6}]}, "structure": {"cell": {"a": 5.295, "b": 15.775, "c": 14.778}, "sites": [["La", "4a", 0, 0, 0], ["Y", "4a", 0, 0, 0.3302], ["Y", "4a", 0, 0, 0.6631], ["Y", "8c", 0, 0.1653, 0.8299], ["Y", "8c", 0, 0.1678, 0.163], ["Y", "8c", 0, 0.1683, 0.5014]], "relaxed_in": "r²SCAN", "starting_structure": "a calculated one from the Alexandria database"}, "ground_state": {"method": "r²SCAN", "program": "dft", "energy_above_hull_meV_per_atom": 54, "magnetic_order": "ferromagnetic"}, "notes_on_the_results": {"notes": ["In this calculation it is a metal. The moments on Y5 (0.12 μB) and Y4 (0.11 μB) count as induced, and not as spins.", "All of one atom's couplings add up to: Y1 +219, Y3 +194 meV. The model fades them out between 7 and 14 Å, and each sum is of the faded ones, though the chief couplings are given whole.", "In the model this order is stable against every small turn, so no spiral, canting or other order lies lower.", "Moments this small change their size as they turn, which the model leaves out, so the temperatures may be wrong by a factor of two or more.", "The magnons are from linear spin-wave theory without anisotropy, and the stiffness D of ħω = Dq² is 3140 meV Å², the geometric mean of three principal values that run from 2800 to 3700. That is an exchange stiffness A of 8.2 pJ/m. But the long waves depend too much on distant couplings for that to be given as a value. The higher magnons would be broadened by the electrons' spin flips. The model holds these small moments at a fixed size, so its magnons may be far off.", "The remaining notes are on the crystal's structure and ground state.", "The crystal's relaxation began in space group I4/mmm with 9 atoms in the primitive cell, and didn't keep that symmetry."]}, "run_times": {"this_property": ["r²SCAN single point (9 atoms, 48 k-points, spin-polarised, light settings): 35 s on 4 vCPUs (AMD EPYC).", "r²SCAN single point with exchange couplings (9 atoms, 375 k-points, spin-polarised): 31 min on 16 vCPUs (AMD EPYC).", "UppASD, classical Heisenberg Monte Carlo temperature scan with the model's ground state and spin waves (3 spins and 162 couplings per cell, supercells of some thousands of spins): 19 s on 16 vCPUs (Intel Xeon).", "Together these used 8.5 vCPU-hours."]}}